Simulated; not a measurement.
{"formula": "MgTiIn2", "space_group": "P4/mmm", "property": "Bader charges", "method": {"name": "r²SCAN, with Bader's analysis of the density", "program": "our DFT code", "known_error": "In our tests on over 100 crystals, our DFT code's and VASP's mean charges of an element differed by 0.01 e in the median, and by about 0.3 e at most, in perchlorates, where our DFT code's match a calculation with all the electrons."}, "notes": ["A Bader charge is not an oxidation state: in a salt it's usually smaller, and in an alloy it also counts how the atoms share the space.", "Our own script averages the atoms' charges, and gives any maximum of the density on a bond between two like atoms of a non-metal or metalloid to those atoms.", "Electrons between the atoms, as in an electride, count as an atom's unless the density has a maximum there.", "The remaining notes are on the crystal's structure and ground state.", "r²SCAN can give a metal moments that are too large, or that the real one lacks, and can choose the wrong order."], "values": {"mean_charges_e": {"Mg": 1.52, "Ti": 0.83, "In": -1.17}, "mean_basin_volumes_Å3": {"Mg": 6.5, "Ti": 15.5, "In": 29.6}}, "structure": {"cell": {"a": 4.393, "c": 4.206}, "sites": [["Mg", "1a", 0, 0, 0], ["Ti", "1c", 0.5, 0.5, 0], ["In", "2e", 0, 0.5, 0.5]], "relaxed_in": "r²SCAN", "starting_structure": "a calculated one from the Alexandria database"}, "ground_state": {"method": "r²SCAN", "program": "our DFT code", "energy_above_hull_meV_per_atom": 0, "magnetic_order": "antiferromagnetic"}, "run_times": {"this_property": ["Our DFT code, r²SCAN single point with Bader charges (8 atoms, 512 k-points, spin-polarised): 40 s on 4 vCPUs (AMD EPYC)."]}}